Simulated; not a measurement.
{"formula": "Rh", "space_group": "P6_3/mmc", "property": "electric field gradients and quadrupole couplings", "method": {"name": "r²SCAN", "program": "dft", "known_error": "In our tests on 74 crystals, 83 quadrupole couplings of various elements lay typically 10% from the measured ones, and within 25% four times in five, though small ones can be far off."}, "notes": ["The gradients are for atoms at rest. Vzz is the tensor's principal value of largest size. A site's number counts its element's sites in the structure's order."], "caution": "Some of these results are doubtful; see the notes after them.", "structure": {"cell": {"a": 2.689, "c": 8.776}, "sites": [["Rh", "2a", 0, 0, 0], ["Rh", "2c", "1/3", "2/3", 0.25]], "relaxed_in": "r²SCAN", "starting_structure": "a calculated one from the Alexandria database"}, "values": {"sites": {"Rh1": {"Vzz_1e21_V_per_m2": 0.71, "asymmetry": 0.0, "Vzz_axis": "along c"}, "Rh2": {"Vzz_1e21_V_per_m2": -0.59, "asymmetry": 0.0, "Vzz_axis": "along c"}}}, "ground_state": {"method": "r²SCAN", "program": "dft", "energy_above_hull_meV_per_atom": 22, "magnetic_order": "none"}, "notes_on_the_results": {"notes": ["At Rh1, a coarser mesh of k-points changes the gradient by 7%.", "By Löwdin's projections, Rh1's d orbitals hold 8.16 electrons, and dxy + dx²−y² − (dxz + dyz)/2 − dz² is +0.01, with z along the axis of Vzz; Rh2's d orbitals hold 8.16 electrons, and dxy + dx²−y² − (dxz + dyz)/2 − dz² is 0.00, with z along the axis of Vzz. These counts move charge from anions to cations, so they compare only between sites with like neighbours, and to about 0.03 electron. A positive imbalance makes Vzz more positive, but uneven p orbitals, which aren't counted, often outweigh it.", "The remaining notes are on the crystal's structure and ground state.", "Another structure of this formula, a measured one (COD 9008482) in space group Fm-3m, lies 22 meV per atom below the crystal."]}, "run_times": {"this_property": ["r²SCAN single point with electric field gradients (4 atoms, 21,853 k-points): 12 s on 16 vCPUs (AMD EPYC).", "r²SCAN single point with electric field gradients (4 atoms, 9,000 k-points): 19 s on 4 vCPUs (AMD EPYC).", "r²SCAN single point (4 atoms, 5,000 k-points): 15 s on 4 vCPUs (AMD EPYC).", "Together these used 5.5 vCPU-minutes."]}}